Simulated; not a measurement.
{"formula": "KCoIrS3", "space_group": "P2_1/m", "property": "band gap", "method": {"name": "HSE06, without phonons or spin–orbit coupling, but for the values that name the coupling", "program": "dft", "known_error": "In our tests on 44 magnetic insulators of 3d metals, HSE06 missed the measured gap, mostly an edge of absorption, by 0.7 eV on average, and was usually too wide."}, "notes": ["Whether the gap is direct is judged in the zone of the magnetic cell, which is twice as large as the crystal's primitive cell and folds its bands.", "HSE06 can open a false gap in a magnetic chalcogenide, pnictide or intermetallic compound of V, Cr, Fe, Co or Ni that is really a metal, or make a real gap far too wide: in one of our tests three times the measured one.", "That is with the moments along c, and is only an estimate, since a magnet's band edges may be other states in the two methods.", "The remaining notes are on the crystal's structure and ground state.", "r²SCAN's large moments can open a gap in a chalcogenide or pnictide of Fe, Co or Ni that is really a metal, as FeSe is, though a real gap may also be over twice as wide.", "r²SCAN can choose the wrong magnetic order, or give one to a crystal that really has none."], "caution": "The crystal's structure or ground state is in some doubt; see the notes after the results.", "values": {"band_gap_eV": 2.15, "gap_type": "indirect, but nearly direct", "least_direct_gap_eV": 2.16, "band_gap_with_spin_orbit_eV": 2.13}, "structure": {"cell": {"a": 8, "b": 3.643, "c": 9.099, "beta": 113.45}, "sites": [["K", "2e", 0.2355, 0.25, 0.2568], ["Co", "2e", 0.0857, 0.25, 0.6026], ["Ir", "2e", 0.6744, 0.25, 0.1544], ["S", "2e", 0.1287, 0.25, 0.8602], ["S", "2e", 0.5279, 0.25, 0.8712], ["S", "2e", 0.7724, 0.25, 0.4469]], "relaxed_in": "r²SCAN", "starting_structure": "a calculated one from the Alexandria database"}, "ground_state": {"method": "r²SCAN", "program": "dft", "energy_above_hull_meV_per_atom": 19, "band_gap_eV": 0.68, "band_gap_with_spin_orbit_eV": 0.66, "magnetic_order": "antiferromagnetic"}, "notes_on_the_results": {"notes": ["The gap with spin–orbit coupling is HSE06's, less the 0.02 eV that the coupling takes from the gap in r²SCAN on this structure.", "The remaining notes are on the crystal's structure and ground state.", "In its magnetic order, a distortion strains the crystal by up to 0.8% and shifts atoms by up to 0.07 Å, which is averaged out in the structure that is given."]}, "run_times": {"this_property": ["HSE06 single point with band energies (24 atoms, 18 k-points, bands at 8 k-points, spin-polarised): 62 s on 16 vCPUs (AMD EPYC)."]}}